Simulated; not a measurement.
{"formula": "Li2CaGeSe4", "space_group": "I-42m", "property": "relaxed structure and formation energy", "method": {"name": "r²SCAN", "program": "dft", "known_error": "On compounds other than oxides and halides in our tests, it missed measured formation enthalpies by 0.06 eV per atom and volumes by 1.6% on average. Its competing phases and elements may have used any of our builds. Put on one zero, their energies agreed within 0.13 meV per atom in nine of ten, but about one magnetic run in fifty ended in another state."}, "notes": ["A learned potential took the relaxation's first steps, and DFT finished it. No distortion of lower symmetry was looked for, except any that an order of spins or orbitals brings, so the crystal may be unstable against one.", "The hull is built from a list of measured and predicted phases of these elements, in the same method. Most of those were relaxed by a learned potential and then loosely by DFT, which in a few left the potential's cell as it was.", "The formation energy is relative to bcc Li, fcc Ca, diamond Ge and trigonal Se.", "Our list of phases has no other structure of this formula, so none was compared.", "The gap in r²SCAN is typically 20 to 30% too narrow, by our tests."], "structure": {"cell": {"a": 6.869, "c": 7.821}, "sites": [["Li", "4d", 0, 0.5, 0.25], ["Ca", "2a", 0, 0, 0], ["Ge", "2b", 0, 0, 0.5], ["Se", "8i", 0.1992, 0.1992, 0.3287]], "relaxed_in": "r²SCAN", "before_relaxation": {"source": "a calculated one, made by putting other elements into a structure from the Materials Project or the Crystallography Open Database and relaxing it with the learned potential PET-OMat", "space_group": "I-42m", "cell": {"a": 6.863, "c": 8.02}, "sites": [["Li", "4d", 0, 0.5, 0.25], ["Ca", "2a", 0, 0, 0], ["Ge", "2b", 0, 0, 0.5], ["Se", "8i", 0.2014, 0.2014, 0.3301]]}}, "values": {"formation_energy_eV_per_atom": -1.24, "energy_above_hull_meV_per_atom": 19, "cohesive_energy_eV_per_atom": 3.64, "band_gap_eV": 1.57, "gap_is_direct": true, "least_direct_gap_eV": 1.57, "density_g_per_cm3": 3.98, "volume_Å3_per_atom": 23.07, "magnetic_order": "none", "dimensions_of_bonding": 3, "is_polar": false, "nearest_neighbours_Å": {"Ge–Se": 2.35, "Li–Se": 2.55, "Ca–Se": 3.21}, "neighbours": {"Li": "4 Se at 2.55 Å [LiSe₄, with angles of 93 and 152°]", "Ca": "8 Se (4 at 3.21 and 4 at 3.22 Å) [CaSe₈ triangular dodecahedron]", "Ge": "4 Se at 2.35 Å [GeSe₄ tetrahedron]", "Se": "1 Ge at 2.35 Å, 2 Li at 2.55 Å and 2 Ca at 3.21 and 3.22 Å"}, "shortest_distances_of_other_pairs_Å": {"Li–Li": 3.91, "Ca–Ge": 3.91, "Li–Ca": 3.95, "Li–Ge": 3.95}, "lowest_mixture_of_other_formulas": [{"formula": "Li4GeSe4", "space_group": "P4_2/nmc", "share_of_atoms": 0.562, "formation_energy_eV_per_atom": -1.101, "structure_is_by_analogy": true}, {"formula": "CaSe", "space_group": "Fm-3m", "share_of_atoms": 0.25, "formation_energy_eV_per_atom": -2.324, "structure_is_from": "the Materials Project"}, {"formula": "GeSe2", "space_group": "P2_1/c", "share_of_atoms": 0.188, "formation_energy_eV_per_atom": -0.317, "structure_is_from": "the Materials Project"}], "energy_above_that_mixture_meV_per_atom": 19}, "notes_on_the_results": {"notes": ["Through its 4 Se, Li shares edges with 4 Ca, and corners with 4 Li (Li–Se–Li 144°) and 4 Ge. Through its 8 Se, Ca shares edges with 8 Li and 2 Ge, and corners with 8 Ca and 4 Ge. Through its 4 Se, Ge shares edges with 2 Ca, and corners with 8 Li and 4 Ca.", "No moments survive from a start with parallel spins.", "The band gap is direct, at the zone-boundary point k = (0, 0, 1). Here k is in the reciprocal axes of the conventional cell."]}, "run_times": {"relaxation_and_ground_state": ["The learned potential PET-MAD, first guess at the structure, which DFT may not use (8 atoms): 10 s on 4 vCPUs (AMD EPYC).", "r²SCAN single point, 2 runs (8 atoms): 6 s (192 k-points) and 11 s (75 k-points, spin-polarised) on 4 vCPUs (Intel Xeon).", "r²SCAN relaxation (8 atoms, 75 k-points, 5 steps): 6 s on 4 vCPUs (Intel Xeon 6975P-C).", "r²SCAN single point with band energies, 2 runs (8 atoms, 75 k-points): 7 s (bands at 10 k-points) and 15 s (bands at 59 k-points) on 4 vCPUs (Intel Xeon).", "Together these used 3.7 vCPU-minutes."]}}